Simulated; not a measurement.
{"material": "amorphous Fe₄₆Co₃₈B₁₆", "nominal_atomic_percent": {"B": 16.0, "Co": 38.0, "Fe": 46.0}, "how_its_cells_were_made": "The learned potential PET-OMat-S 1.0 cooled 4 melts of about 100 atoms (starting temperature 2600 to 2800 K) at 72 to 78 K/ps, with its pressure corrected to DFT's, to 45% of their starting temperature, and then to 300 K in a few ps. VASP, in r²SCAN at one k-point, with collinear spin from a ferromagnetic start, then relaxed each glass's atoms and volume at 0 K. So fast a quench leaves more disorder than a real glass has, and the composition may really crystallise or unmix.", "cell": "Number 1 of 4. One cell's values scatter about the glass's.", "atoms_in_the_cell": {"B": 16, "Co": 38, "Fe": 46}, "structure": {"method": "A learned potential's quench, relaxed in r²SCAN by VASP.", "cubic_cell_side_angstrom": 10.17, "positions_angstrom": {"B": [[0.42, 7.97, 1.97], [5.29, 6.49, 9.04], [2.14, 1.71, 7.32], [2.95, 5.33, 3.5], [8.68, 4.8, 10.01], [3.85, 5.97, 5.18], [7.17, 7.95, 1.27], [8.22, 3.11, 10.1], [5.79, 8.87, 0.78], [4.6, 4.46, 6.09], [3.58, 0.93, 3.9], [9.53, 6.76, 6.95], [7.43, 2.81, 3.52], [4.42, 9.16, 7.12], [1.45, 6.87, 9.11], [2.37, 2.27, 1.16]], "Co": [[6.48, 4.34, 2.62], [9.74, 6.43, 2.94], [6.53, 4.46, 0.13], [0.7, 2.44, 2.32], [7.91, 5.6, 6.48], [0.53, 8.61, 6.39], [3.15, 6.69, 10.11], [5.38, 2.56, 9.07], [7.57, 1.38, 9.07], [1.94, 4.89, 8.93], [7.72, 3.66, 8.22], [3.62, 3.48, 7.53], [0.96, 1.08, 0.3], [4.16, 7.94, 5.62], [1.21, 3.53, 7.1], [8.9, 0.04, 7.5], [2.54, 4.52, 5.4], [5.76, 6.12, 5.59], [9.39, 10.01, 9.73], [5.54, 0.47, 10.02], [4.62, 8.53, 9.18], [7.2, 8.68, 9.33], [3.95, 0.84, 7.81], [2.94, 2.88, 3.17], [9.01, 7.26, 5.0], [4.33, 4.99, 1.83], [0.24, 3.6, 0.1], [1.28, 0.13, 8.3], [9.0, 1.65, 1.01], [5.9, 7.58, 7.38], [1.41, 0.78, 4.17], [0.88, 8.62, 3.79], [1.4, 6.42, 7.11], [5.96, 8.58, 2.83], [8.11, 8.21, 6.98], [6.7, 3.9, 5.27], [9.09, 8.01, 0.68], [8.7, 4.38, 4.14]], "Fe": [[7.79, 6.36, 8.85], [3.81, 8.61, 1.31], [7.28, 0.51, 3.45], [4.66, 4.34, 4.07], [7.55, 1.19, 5.81], [9.88, 2.17, 8.52], [9.21, 1.87, 3.89], [2.43, 0.44, 2.14], [6.27, 10.1, 7.58], [7.9, 6.05, 1.4], [8.98, 3.24, 6.29], [2.56, 8.38, 8.03], [1.01, 4.72, 3.1], [0.86, 3.03, 4.75], [9.98, 7.99, 8.61], [5.48, 2.15, 3.9], [4.4, 2.65, 1.13], [3.31, 9.01, 3.7], [7.51, 10.02, 1.18], [3.3, 2.2, 5.55], [9.79, 5.03, 8.18], [4.96, 0.45, 2.25], [5.88, 4.9, 7.74], [3.72, 6.1, 7.43], [5.62, 2.4, 6.68], [6.73, 8.57, 5.1], [2.22, 6.9, 2.25], [4.52, 6.83, 3.37], [5.53, 6.76, 0.89], [7.09, 6.36, 3.74], [0.14, 5.3, 5.54], [5.0, 0.17, 5.3], [2.51, 9.89, 6.01], [0.34, 6.07, 0.56], [4.23, 4.66, 9.61], [8.43, 8.43, 2.97], [10.01, 10.12, 2.23], [3.24, 0.48, 10.06], [2.0, 6.93, 4.83], [8.81, 3.94, 1.88], [2.44, 2.58, 9.27], [9.2, 9.75, 4.89], [1.45, 8.65, 0.28], [6.75, 2.26, 1.39], [0.35, 1.22, 6.23], [2.26, 4.36, 1.1]]}}, "density": {"method": "The volume that VASP's r²SCAN gave after the learned potential's quench.", "known_error": "Against 31 measured amorphous metals it was 3% high on average, and its root-mean-square error in a change was 9%.", "g_per_cm3": 7.86}}